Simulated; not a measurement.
{"formula": "Sr2YGaS5", "space_group": "Cmc2_1", "property": "surface energy and band edges", "of": {"face": "(0 2 1)", "terminations": ["half a plane of S, with S at 0.38 Å and Sr2S at 1.36 Å beneath it as cut", "half a plane of S, with S at 0.22 Å and Sr at 1.06 Å beneath it as cut"]}, "method": {"name": "r²SCAN on a slab", "program": "dft"}, "notes": ["The cut leaves half of one plane on each side, and a face that ends in a whole plane can have very different values.", "The cut breaks 15.0 Sr–S (2.98 to 3.48 Å) and 0.8 Ga–S (2.21 Å) bonds per nm², for the two new faces together.", "The slab's two sides differ, so its energy and stress are their means, and any pair of numbers is in the order of the terminations.", "The slab is bare and stoichiometric. A learned potential (PET-OMat) chose its cut.", "The remaining notes are on the crystal's structure and ground state.", "The gap in r²SCAN is typically 20 to 30% too narrow, by our tests."], "caution": "Some of these results are doubtful; see the notes after them.", "structure": {"cell": {"a": 3.94, "b": 17.787, "c": 12.364}, "sites": [["Sr", "4a", 0, 0.1158, 0], ["Sr", "4a", 0, 0.126, 0.3568], ["Y", "4a", 0, 0.2069, 0.6545], ["Ga", "4a", 0, 0.4439, 0.2515], ["S", "4a", 0, 0.0438, 0.6482], ["S", "4a", 0, 0.2935, 0.0069], ["S", "4a", 0, 0.319, 0.3097], ["S", "4a", 0, 0.3542, 0.6755], ["S", "4a", 0, 0.4975, 0.9094]], "relaxed_in": "r²SCAN", "starting_structure": "a calculated one from the Alexandria database", "slab": {"atoms": 108, "thickness_A": 21.7, "surface_cell": {"a": 7.88, "b": 15.36, "gamma": 82.6}}}, "values": {"mean_surface_energy_J_per_m2": null, "ionisation_energy_eV": null, "electron_affinity_eV": null}, "ground_state": {"method": "r²SCAN", "program": "dft", "energy_above_hull_meV_per_atom": 19, "magnetic_order": "none"}, "notes_on_the_results": {"notes": ["As cut, the slab has an electric field inside, from a polar cut or from charge that passes between its sides, and it wasn't relaxed. Another termination of this face needn't have one. Such a field tilts a slab's levels, and makes its energy depend on its thickness. So its figures are unreliable, and none is given as a value."], "on_the_method": {"known_error": "None applies, since it gives no value."}}, "run_times": {"this_property": ["The learned potential PET-OMat, first guess at the structure, which DFT may not use (18 atoms): 10 s on 4 vCPUs (Intel Xeon).", "The learned potential PET-OMat, screening and relaxations of candidate slabs, 4 runs (at most 128 atoms): from 52 s (1 face) to 8.0 min (15 faces) on 16 vCPUs (AMD EPYC), summing to 12 min.", "r²SCAN relaxation in a fixed cell, 4 runs (cell with vacuum): from 28 s (36 atoms, 10 k-points, 6 steps) to 3.6 min (162 atoms, 2 k-points, 7 steps) on 16 vCPUs (AMD EPYC), summing to 5.7 min.", "r²SCAN single point, 20 runs: from 14 s (18 atoms, 52 k-points) to 8.5 min (108 atoms, 28 k-points, cell with vacuum) on 16 vCPUs (AMD EPYC), summing to 34 min.", "r²SCAN single point, 4 runs: from 21 s (18 atoms, 48 k-points) to 31 s (36 atoms, 4 k-points, cell with vacuum) on 4 vCPUs, summing to 1.8 min.", "r²SCAN single point with band energies, 2 runs (cell with vacuum): 95 s (54 atoms, 12 k-points, bands at 21 k-points) and 7.4 min (162 atoms, 4 k-points, bands at 12 k-points) on 16 vCPUs (AMD EPYC).", "r²SCAN single point with band energies, 2 runs (18 atoms, bands at 1 k-point): 17 s (20 k-points) and 19 s (24 k-points) on 4 vCPUs (AMD EPYC).", "HSE06 single point, 3 runs: from 23 s (18 atoms, 24 k-points) to 2.2 min (108 atoms, 1 k-point, cell with vacuum) on 16 vCPUs (AMD EPYC), summing to 3.8 min.", "Together these used 17 vCPU-hours.", "These runs were for 6 cuts of its faces together."]}}